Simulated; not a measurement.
{"formula": "Pt2Si", "space_group": "I4/mmm", "property": "relaxed structure and ground state", "method": {"name": "revPBE", "program": "dft", "in_general": "The crystal is relaxed with density functional theory in a plane-wave PAW code, using revPBE, a GGA functional, with spin. DFT starts from a learned potential's guess (PET-MAD or PET-OMat) where that lies near the starting structure, and from the starting structure too where the guess goes far. A few collinear magnetic orders are tried wherever a moment survives, and the relaxation keeps the starting symmetry unless such an order lowers it. All this is at 0 K, for perfectly ordered crystals, without zero-point energy, spin–orbit coupling, a Hubbard U or long-range dispersion forces."}, "structure": {"cell": {"a": 3.986, "c": 6.036}, "sites": [["Pt", "4d", 0, 0.5, 0.25], ["Si", "2a", 0, 0, 0]], "relaxed_in": "revPBE", "starting_structure": "a measured one from the Crystallography Open Database", "before_relaxation": {"space_group": "I4/mmm", "cell": {"a": 3.948, "c": 5.963}, "sites": [["Pt", "4d", 0, 0.5, 0.25], ["Si", "2a", 0, 0, 0]]}}, "values": {"volume_Å3_per_atom": 15.98, "density_g_per_cm3": 14.49, "formation_energy_eV_per_atom": -0.712, "band_gap_eV": 0.0, "magnetic_order": "none"}, "measured": ["Measured at an unlisted temperature: a = 3.948 Å and c = 5.963 Å (Zeitschrift für Metallkunde 69, 524, 1978; COD 1539010). The relaxed volume is 3.2% larger."], "notes_on_the_results": {"notes": ["Relaxed Pt₂Si: space group I4/mmm, 3 atoms in the primitive cell, 15.98 Å³ per atom, 14.49 g/cm³", "Neighbours: Pt has 4 Si at 2.50 Å and 6 Pt (4 at 2.82 and 2 at 3.02 Å). Si has 8 Pt at 2.50 Å [cube]. The shortest Si–Si distance is 3.99 Å.", "Formation energy: −0.712 eV per atom, from fcc Pt (space group Fm-3m) and Si (space group Fd-3m).", "Magnetism: no moments. No lower state came from starting with parallel spins.", "Band gap (revPBE): none, so it is a metal. The density of states at the Fermi level, averaged over about 0.1 eV, is 0.25 per eV per atom."]}, "run_times": {"this_calculation": ["revPBE single point, 4 runs (3 atoms): from 3 s (200 k-points, spin-polarised) to 3 s (9×9×9 k-mesh, spin-polarised, light settings) on 4 vCPUs (AMD EPYC), summing to 12 s.", "revPBE relaxation, 2 runs (3 atoms): 4 s (800 k-points, 6 steps) and 32 s (17×17×17 k-mesh, 7 steps) on 4 vCPUs.", "revPBE single point with band energies (3 atoms, 10×10×10 k-mesh, bands at 424 k-points): 4 s on 4 vCPUs (AMD EPYC).", "Together these used 3.5 vCPU-minutes."]}}